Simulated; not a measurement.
{"what": "The passage of one Sn atom through monolayer 1T-PtSe₂ with one Se vacancy in the upper face.", "series": ["Metals through monolayer 1T-PtSe₂ with one Se vacancy in the upper face (the metal changes)", "Sn through openings in monolayer 1T-PtSe₂ (the opening changes)", "Sn through sheets with one chalcogen vacancy in the upper face (the sheet changes)"], "method": "Plane-wave PAW DFT in our DFT code, with a smooth cutoff about 570 eV, Gaussian smearing of 0.01 eV, a dipole correction and a search for lower electronic states at each minimum and top. Structures, and every value that names no other method, are from r²SCAN+rVV10 on Γ alone, at its own lattice constant. The values of HSE06+rVV10, rev-vdW-DF2, RPBE are single points at those structures, and not their own minima or saddles. HSE06's rVV10 has our DFT code's own fitted damping. RPBE has no dispersion. Each value under energies includes the change that r²SCAN+rVV10 gave on a Γ-centred 3×3 k-mesh. The periodic cell is neutral, with one guest, and the sheet free-standing, with no substrate, metal film or field. Energies are static, with no zero-point or thermal terms, and with collinear spin and no spin–orbit coupling.", "search": "The learned potential PET-MAD-S 1.6 proposed the structures: it dropped the atom on up to ten spots of each face (or of one, where they're alike) and put it at 16 random places in the sheet, all within 2.7 Å of the defect's middle, and relaxed 11 ways through, of which 1 had its minima relaxed in DFT. The minima and tops given here were then relaxed in r²SCAN+rVV10, with every atom free and the cell fixed, the tops by a climbing elastic band. The atom was also dropped into the widest channel in r²SCAN+rVV10 itself. The path is the lowest over all those hops, which may be joined through copies by symmetry. Hops that looked far lower than the highest weren't climbed. No path was tried on which the atom stays behind in place of one of the sheet's, so a lower route may exist.", "lab_check": "The barriers are unchecked, as we found no measured one for a metal's passage through a known opening. Against related measurements, mostly on supported sheets or bulk crystals, r²SCAN+rVV10 missed two of our marks. Taking a top under the free atom's energy plus 0.3 eV as passable, it gave 4 of 5 reported outcomes (3 of them inferred with DFT's help), but not the only one that was blocked, Au at bilayer silica. For K on graphene it gave a binding 46% (0.46 eV) stronger, and a height just over 7% lower, than those on graphite, against marks of 25% and 7%. It met our marks on 6 bond lengths in graphene's holes (1.2% off on average; 4 are EXAFS fits of N-doped carbon powders) and on adatoms' sites and magnetism (5 of 6 right, but not Co's site).", "known_errors": "The search can miss a lower path or minimum. A second one, with other random starts and twice the effort, moved 5 of 58 random cases' barriers by over 0.1 eV: one down by 0.4 eV (53%), and four up by 8 to 14%. Another learned potential led DFT to a barrier over 0.1 eV lower in 2 of 27 (by 4 to 5%), and to such a deeper minimum in 1 of 28 (by 7% of its binding). Cells about twice as large moved 10 barriers by 0.05 eV on average (1.5% of their mean, but 45% of the smallest), and their binding energies by up to 7%, though the cases that depend most on the k-mesh weren't among them. In 4 cases VASP, on the same structures, differed by up to 0.02 eV in the barrier (at most 8%) and up to 0.13 eV in the binding energy (29% of that one).", "definitions": "A minimum counts if the guest has pulled none of the sheet's atoms from its place and lies within 3.5 Å of the defect's axis, or else only where no other was found. A landing is the lowest such one that an atom dropped from that side relaxed into, which can lie within the sheet, or at which the proposed paths stopped at over 1.8 Å from the middle on that side, if the way from there has the same top. A barrier is the path's top over that landing, so it leaves out the energy to get away again afterwards. The binding energy is the free atom's and the empty sheet's, less that of the deepest minimum that counts, which needn't lie on the path. A height is over the sheet's middle plane, as that lies about the atom. The solid metal is β-Sn.", "doubts": ["Some of these results are doubtful; see the notes after them."], "empty_sheet": {"cell": "Pt16Se31", "unstrained_lattice_constant_A": 3.684, "faces_are_alike": false, "widest_straight_channel_radius_to_the_nuclei_A": 2.09, "cell_moment_muB": {"r²SCAN+rVV10": 0.0, "HSE06+rVV10": 0.0, "rev-vdW-DF2": 0.0, "RPBE": 0.0}, "highest_filled_and_lowest_empty_level_from_the_upper_vacuum_eV": {"r²SCAN+rVV10": [-5.75, -4.65], "HSE06+rVV10": [-5.93, -4.52]}, "about": "This is the lowest form that was found from starts near the plain cut. One whose atoms have hopped to other sites could be lower.", "largest_move_as_the_opening_relaxed_A": 0.09}, "free_atom_moment_muB": {"r²SCAN+rVV10": 2.0, "HSE06+rVV10": 2.0, "rev-vdW-DF2": 2.0, "RPBE": 2.0}, "outcome": "On the way from below the atom meets a trap, out of which it has to climb about 1.6 eV in r²SCAN+rVV10, more than the barrier from that side. In r²SCAN+rVV10 the opening holds the atom 2.5 eV more tightly than the perfect sheet does, so getting away costs more than passing.", "energies": {"barrier_from_above_eV": {"r²SCAN+rVV10": 1.79, "HSE06+rVV10": 1.83, "rev-vdW-DF2": 1.74, "RPBE": 1.79}, "barrier_from_below_eV": {"r²SCAN+rVV10": 0.74, "HSE06+rVV10": 0.92, "rev-vdW-DF2": 0.83, "RPBE": 1.06}, "binding_energy_eV": {"r²SCAN+rVV10": 4.07, "HSE06+rVV10": 4.21, "rev-vdW-DF2": 3.83, "RPBE": 2.94}, "top_over_the_free_atom_eV": {"r²SCAN+rVV10": -2.28, "HSE06+rVV10": -2.37, "rev-vdW-DF2": -2.09, "RPBE": -1.15}, "deepest_minimum_over_the_solid_metal_eV": {"r²SCAN+rVV10": -0.68}, "top_over_the_solid_metal_eV": {"r²SCAN+rVV10": 1.11}, "deepest_minimum_over_an_adatom_on_the_perfect_sheet_eV": {"r²SCAN+rVV10": -2.45, "HSE06+rVV10": -2.61, "rev-vdW-DF2": -2.12, "RPBE": -1.87}, "top_over_an_adatom_on_the_perfect_sheet_eV": {"r²SCAN+rVV10": -0.66, "HSE06+rVV10": -0.77, "rev-vdW-DF2": -0.38, "RPBE": -0.08}}, "agreement": {"barrier_from_above": "The 4 functionals span 0.09 eV (5% of r²SCAN+rVV10's value), and agree on the sign.", "binding_energy": "The 4 functionals span 1.27 eV (31% of r²SCAN+rVV10's value), and agree on the sign.", "top_over_the_free_atom": "The 4 functionals span 1.22 eV (54% of r²SCAN+rVV10's value), and agree on the sign."}, "rates": {"about": "log₁₀ of the passages a second of an atom at the upper landing, by Arrhenius's law with an assumed, and not calculated, attempt frequency of 10¹³ per second. It leaves out getting away on the far side, and the atom's leaving by easier ways.", "at_100_C": {"r²SCAN+rVV10": -11.2, "HSE06+rVV10": -11.7, "rev-vdW-DF2": -10.5, "RPBE": -11.2, "spread_in_decades": 1.2}, "at_400_C": {"r²SCAN+rVV10": -0.4, "HSE06+rVV10": -0.7, "rev-vdW-DF2": 0.0, "RPBE": -0.4, "spread_in_decades": 0.7}}, "landing_from_above": {"height_A": 1.77, "nearest_neighbours_A": {"Pt": [2.74, 2.74, 2.74]}, "guest_hirshfeld_moment_muB": 0.14, "guest_bader_charge_e": 0.8, "largest_move_of_a_sheet_atom_A": 0.15, "cell_moment_muB": {"r²SCAN+rVV10": 2.0, "HSE06+rVV10": 2.0, "rev-vdW-DF2": 2.0, "RPBE": 2.0}, "highest_filled_and_lowest_empty_level_from_the_upper_vacuum_eV": {"r²SCAN+rVV10": [-5.51, -5.01], "HSE06+rVV10": [-5.76, -4.92]}}, "landing_from_below": {"height_A": -2.65, "nearest_neighbours_A": {"Se": [2.68, 2.8, 2.8], "Pt": [2.76]}, "guest_hirshfeld_moment_muB": 0.0, "guest_bader_charge_e": 0.89, "sheet_bonds_opened": ["Pt–Se from 2.52 to 3.47 Å"], "largest_move_of_a_sheet_atom_A": 0.81, "cell_moment_muB": {"r²SCAN+rVV10": 0.0, "HSE06+rVV10": 0.0, "rev-vdW-DF2": 0.0, "RPBE": 0.0}, "highest_filled_and_lowest_empty_level_from_the_upper_vacuum_eV": {"r²SCAN+rVV10": [-5.38, -4.78], "HSE06+rVV10": [-5.68, -4.62]}}, "top_of_the_path": {"height_A": 1.12, "nearest_neighbours_A": {"Pt": [2.53, 2.61, 2.63]}, "guest_hirshfeld_moment_muB": 0.14, "guest_bader_charge_e": 0.95, "sheet_bonds_opened": ["Pt–Se from 2.47 to 3.01 Å", "Pt–Se from 2.47 to 3.79 Å"], "largest_move_of_a_sheet_atom_A": 1.17, "cell_moment_muB": {"r²SCAN+rVV10": 2.0, "HSE06+rVV10": 2.0, "rev-vdW-DF2": 2.0, "RPBE": 2.0}, "highest_filled_and_lowest_empty_level_from_the_upper_vacuum_eV": {"r²SCAN+rVV10": [-5.25, -4.95], "HSE06+rVV10": [-5.51, -4.85]}, "energy_of_bending_the_sheet_alone_eV": 3.25}, "path": {"about": "From above to below, in r²SCAN+rVV10, without the finer mesh. Energies count from the landing from above, and the images' include the smearing's entropy.", "steps": [{"minimum_eV": 0.0, "height_A": 1.77, "nearest_neighbours_A": {"Pt": [2.74, 2.74, 2.74]}}, {"hop": "climbed", "top_eV": 1.7, "images_height_A": [1.77, 1.37, 1.12, 0.59, 0.34], "images_eV": [0.0, 0.77, 1.7, 1.27, 1.03], "images_cell_moment_muB": [2.0, 2.0, 2.0, 2.0, 2.0]}, {"minimum_eV": 1.03, "height_A": 0.34, "nearest_neighbours_A": {"Pt": [2.49, 2.66, 2.66], "Se": [2.69, 2.69]}}, {"hop": "climbed", "top_eV": 1.28, "images_height_A": [0.34, 0.31, 0.05, -0.33, -0.59], "images_eV": [1.03, 1.28, 1.22, 1.15, 1.03], "images_cell_moment_muB": [2.0, 0.0, 0.0, 0.0, 0.0]}, {"minimum_eV": 1.03, "height_A": -0.59, "nearest_neighbours_A": {"Pt": [2.47], "Se": [2.54, 2.54, 2.58]}}, {"hop": "climbed", "top_eV": 1.51, "images_height_A": [-0.59, -1.73, -1.39, -0.9, -0.49, -0.15], "images_eV": [1.03, 1.51, 1.1, 0.7, 0.28, 0.1], "images_cell_moment_muB": [0.0, 0.0, 0.0, 0.0, 0.0, 0.0]}, {"minimum_eV": 0.1, "height_A": -0.15, "nearest_neighbours_A": {"Pt": [2.56], "Se": [2.68, 2.68, 2.71, 2.71, 2.74]}}, {"hop": "climbed", "top_eV": 1.68, "images_height_A": [-0.15, -0.52, -1.0, -1.64, -2.14, -2.51, -2.65], "images_eV": [0.1, 0.31, 0.77, 1.12, 1.68, 1.05, 0.74], "images_cell_moment_muB": [0.0, 0.0, 0.0, 0.0, 0.0, 0.0, 0.0]}, {"minimum_eV": 0.74, "height_A": -2.65, "nearest_neighbours_A": {"Se": [2.68, 2.8, 2.8], "Pt": [2.76]}}], "crosses_this_far_from_the_axis_A": 1.1}, "structures": {"about": "Cartesian positions in Å, from r²SCAN+rVV10, of the guest and of 24 of the sheet's atoms about its way.", "cell": [[14.737, 0.0, 0.0], [-7.368, 12.763, 0.0], [0.0, 0.0, 17.0]], "empty": ["Pt -1.81 1.04 -0.08", "Se -1.84 -1.06 -1.37", "Pt -3.67 4.24 0.03", "Se -1.80 3.12 1.31", "Se -3.71 2.14 -1.32", "Pt 0.00 -2.09 -0.08", "Se 1.81 -3.12 1.31", "Se 0.00 -4.29 -1.31", "Pt 1.81 1.04 -0.08", "Se 3.61 0.00 1.31", "Se 1.84 -1.06 -1.37", "Pt 0.00 4.24 -0.02", "Se 1.80 3.13 1.31", "Se 0.00 2.12 -1.37", "Se -1.85 5.31 -1.32", "Pt 3.67 -2.12 -0.02", "Pt 3.67 4.24 0.03", "Se 3.71 2.14 -1.32", "Se 1.85 5.31 -1.32", "Pt -5.50 1.06 0.03", "Se -3.61 0.00 1.31", "Se -5.52 -1.05 -1.32", "Pt -3.67 -2.12 -0.02", "Se -1.81 -3.12 1.31"], "landing_from_above": ["Sn 0.00 0.00 1.79", "Pt -1.82 1.05 0.03", "Se -1.82 -1.05 -1.29", "Pt -3.69 4.25 0.00", "Se -1.84 3.18 1.33", "Se -3.82 2.20 -1.41", "Pt 0.00 -2.10 0.02", "Se 1.84 -3.18 1.33", "Se 0.00 -4.40 -1.41", "Pt 1.82 1.05 0.02", "Se 3.67 0.00 1.33", "Se 1.82 -1.05 -1.29", "Pt 0.00 4.25 0.00", "Se 1.83 3.18 1.33", "Se 0.00 2.10 -1.29", "Se -1.84 5.31 -1.33", "Pt 3.68 -2.13 0.00", "Pt 3.69 4.25 0.00", "Se 3.81 2.20 -1.41", "Se 1.84 5.31 -1.33", "Pt -5.52 1.07 0.00", "Se -3.67 0.00 1.33", "Se -5.52 -1.06 -1.33", "Pt -3.68 -2.13 0.00", "Se -1.84 -3.18 1.33"], "landing_from_below": ["Sn -2.11 1.22 -2.76", "Pt -1.68 0.97 -0.05", "Se -1.80 -1.17 -1.35", "Pt -3.72 4.26 -0.10", "Se -1.88 3.08 1.18", "Se -4.28 2.47 -1.79", "Pt 0.07 -2.13 -0.02", "Se 1.83 -3.14 1.37", "Se 0.02 -4.36 -1.30", "Pt 1.88 1.01 -0.02", "Se 3.63 -0.02 1.37", "Se 1.88 -1.09 -1.29", "Pt -0.01 4.25 0.00", "Se 1.80 3.12 1.35", "Se 0.12 2.14 -1.35", "Se -1.82 5.33 -1.36", "Pt 3.71 -2.14 0.05", "Pt 3.67 4.23 0.06", "Se 3.79 2.16 -1.30", "Se 1.85 5.32 -1.28", "Pt -5.55 1.09 -0.11", "Se -3.60 0.09 1.18", "Se -5.53 -1.09 -1.36", "Pt -3.68 -2.12 0.00", "Se -1.80 -3.12 1.35"], "top_of_the_path": ["Sn -0.16 0.15 1.22", "Pt -2.43 1.23 0.90", "Se -1.87 -0.97 -1.09", "Pt -3.67 4.31 0.03", "Se -1.74 3.46 1.41", "Se -3.55 2.09 -1.06", "Pt -0.02 -2.18 0.02", "Se 1.85 -3.20 1.29", "Se 0.01 -4.37 -1.44", "Pt 1.89 1.11 -0.10", "Se 3.68 0.02 1.26", "Se 1.79 -1.07 -1.34", "Pt 0.04 4.27 -0.12", "Se 1.88 3.22 1.22", "Se 0.27 2.27 -1.55", "Se -1.86 5.33 -1.38", "Pt 3.67 -2.12 -0.04", "Pt 3.72 4.25 -0.10", "Se 3.84 2.19 -1.50", "Se 1.91 5.31 -1.47", "Pt -5.52 1.03 0.12", "Se -4.07 -0.37 1.72", "Se -5.50 -1.06 -1.26", "Pt -3.72 -2.20 0.08", "Se -1.84 -3.27 1.35"]}, "notes_on_the_results": {"doubts": ["The finer k-mesh moved r²SCAN+rVV10's binding energy from 3.79 to 4.07 eV, so it probably depends on the cell's size too."]}, "run_times": ["relaxation with r²SCAN+rVV10 in our DFT code (3 atoms): 9 s on 8 vCPUs (AMD EPYC).", "starting structures, relaxed by the learned potential PET-MAD-S 1.6 (47 atoms): 26 s on 4 vCPUs (AMD EPYC).", "r²SCAN+rVV10 relaxations in our DFT code, with searches for lower electronic states, 22 runs (47 to 48 atoms): 102 to 493 s each on 16 vCPUs (AMD EPYC).", "a search for resting places and paths, by the learned potential PET-MAD-S 1.6 (48 atoms): 388 s on 8 vCPUs (AMD EPYC).", "r²SCAN+rVV10 climbing elastic band in our DFT code, with a search for lower electronic states at its top, 4 runs (48 atoms): 1,148 to 1,804 s each on 16 vCPUs (AMD EPYC).", "single points in our DFT code, with searches for lower electronic states, by r²SCAN+rVV10, rev-vdW-DF2, RPBE, 5 runs (1 to 48 atoms): 289 to 1,108 s each on 16 vCPUs (AMD EPYC).", "HSE06+rVV10 single point in our DFT code, started from r²SCAN+rVV10's, with searches for lower electronic states, 5 runs (1 to 48 atoms): 33 to 58 s each on one H200.", "single points in our DFT code, with searches for lower electronic states, by r²SCAN+rVV10 (47 atoms): 412 s on 16 vCPUs (AMD EPYC).", "r²SCAN+rVV10 relaxation of the solid metal in our DFT code (2 atoms): 51 s on 8 vCPUs (AMD EPYC)."]}